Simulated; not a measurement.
{"formula": "Ba4Au3Ge20", "space_group": "Pm-3n", "property": "relaxed structure and ground state", "method": {"name": "LAK", "program": "VASP 6.6.1", "in_general": "The crystal is relaxed with density functional theory in VASP, a plane-wave PAW code, using LAK, a meta-GGA functional, with spin. DFT starts from a learned potential's guess (PET-MAD or PET-OMat) where that lies near the starting structure, and from the starting structure too where the guess goes far. A few collinear magnetic orders are tried wherever a moment survives, and the relaxation keeps the starting symmetry unless such an order lowers it. All this is at 0 K, for perfectly ordered crystals, without zero-point energy, spin–orbit coupling, a Hubbard U or long-range dispersion forces. VASP gives the energies, forces and stresses, and our own optimiser moves the atoms and the cell, with the stress corrected for the finite cutoff."}, "structure": {"cell": {"a": 11.042}, "sites": [["Ba", "2a", 0, 0, 0], ["Ba", "6c", 0.25, 0, 0.5], ["Au", "6d", 0.25, 0.5, 0], ["Ge", "16i", 0.1834, 0.1834, 0.1834], ["Ge", "24k", 0, 0.1163, 0.3089]], "relaxed_in": "LAK", "starting_structure": "a calculated one from the Materials Project", "before_relaxation": {"space_group": "Pm-3n", "cell": {"a": 11.004}, "sites": [["Ba", "2a", 0, 0, 0], ["Ba", "6c", 0.25, 0, 0.5], ["Au", "6d", 0.25, 0.5, 0], ["Ge", "16i", 0.1831, 0.1831, 0.1831], ["Ge", "24k", 0, 0.1167, 0.3086]]}}, "values": {"volume_Å3_per_atom": 24.93, "density_g_per_cm3": 6.4, "formation_energy_eV_per_atom": -0.277, "band_gap_eV": 0.0, "magnetic_order": "none"}, "notes_on_the_results": {"notes": ["Relaxed Ba₄Au₃Ge₂₀: space group Pm-3n, 54 atoms in the primitive cell, 24.93 Å³ per atom, 6.40 g/cm³", "Neighbours: Ba1 has 20 Ge (8 at 3.51 and 12 at 3.64 Å). Ba2 has 16 Ge (8 at 3.70 and 8 at 4.11 Å) and 4 Au at 3.90 Å [4 more Ge at 4.29 Å]. Au has 4 Ge at 2.58 Å and 4 Ba at 3.90 Å. Ge1 has 4 Ge (1 at 2.55 and 3 at 2.56 Å), 4 Ba (1 at 3.51 and 3 at 4.11 Å) and 3 Au at 4.11 Å [9 more Ge at 4.05 to 4.14 Å]. Ge2 has 3 Ge (2 at 2.56 and 1 at 2.57 Å), 1 Au at 2.58 Å and 3 Ba (1 at 3.64 and 2 at 3.70 Å) [1 more Ba at 4.29 Å].", "Formation energy: −0.277 eV per atom, from bcc Ba (space group Im-3m), fcc Au (space group Fm-3m) and Ge (space group Fd-3m).", "Magnetism: no moments survive from a start with parallel spins.", "Band gap (LAK): none, so it is a metal. Its Fermi level lies about 0.2 eV below a gap of about 0.5 eV, with 2 holes between them for every 54 atoms. The density of states at the Fermi level, averaged over about 0.1 eV, is 0.29 per eV per atom."]}, "run_times": {"this_calculation": ["The learned potential PET-MAD, first guess at the structure, which DFT may not use (54 atoms): 13 s on 4 vCPUs (AMD EPYC).", "VASP, LAK single point, 2 runs (54 atoms): 29 min (4 k-points, spin-polarised, light settings) and 2.6 h (54 k-points) on 16 vCPUs (Intel Xeon).", "The learned potential PET-OMat, finite-difference Hessian to precondition DFT's relaxation (54 atoms): 11 s on 4 vCPUs (AMD EPYC).", "VASP, LAK relaxation (54 atoms, 3×3×3 k-mesh, 5 steps): 2.4 h on 16 vCPUs (Intel Xeon).", "VASP, LAK single point with band energies (54 atoms, 32 k-points, bands at 26 k-points): 4.7 h on 16 vCPUs (Intel Xeon).", "Together these used 163 vCPU-hours."]}}